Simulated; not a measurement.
{"formula": "RbNbSBr4", "space_group": "C2", "property": "spin–orbit splittings at the band edges", "method": {"name": "r²SCAN with spin–orbit coupling", "program": "dft", "known_error": "In our tests on 11 semiconductors with no atom heavier than tellurium, r²SCAN's split-off energies were typically 5% under the measured ones (in Carrier and Wei, arXiv:cond-mat/0403409), while its gaps are usually too narrow, and its spin splittings have had only one test against measurement (Sakano et al., arXiv:1205.3005)."}, "notes": ["The bands, and so the gap, were made self-consistent with spin–orbit coupling, with no atom moved.", "Coordinates of k are in the reciprocal axes of the conventional cell.", "The remaining notes are on the crystal's structure and ground state.", "The gap of a halide in r²SCAN+rVV10 is typically 25 to 35% too narrow, by our tests."], "caution": "The crystal's structure or ground state is in some doubt; see the notes after the results.", "values": {"r²SCAN_gap_without_the_coupling_eV": 1.89, "r²SCAN_gap_with_the_coupling_eV": 1.83, "valence_top_at": "near k = (0.75, 0.42, 0.08)", "conduction_bottom_at": "near k = (0.97, 0, 0.02)", "valence_spin_splitting_meV": 44, "conduction_spin_splitting_meV": 2, "conduction_spin_splitting_coefficient_α_eV_Å": 0.07}, "structure": {"cell": {"a": 11.925, "b": 5.242, "c": 7.325, "beta": 110.1}, "sites": [["Rb", "2a", 0, 0, 0], ["Nb", "2b", 0, 0.5869, 0.5], ["S", "2b", 0, 0.9972, 0.5], ["Br", "4c", 0.1493, 0.4931, 0.333], ["Br", "4c", 0.163, 0.4906, 0.8242]], "relaxed_in": "r²SCAN+rVV10", "starting_structure": "a calculated one, made by putting other elements into a structure from the Materials Project or the Crystallography Open Database and relaxing it with the learned potential PET-OMat"}, "ground_state": {"method": "r²SCAN+rVV10", "program": "dft", "energy_above_hull_meV_per_atom": 26, "magnetic_order": "none"}, "notes_on_the_results": {"notes": ["Without the coupling, neither edge is a threefold level that lies clear of the other bands, so no split-off energy is given.", "Spins at the valence edge: the band's two branches lie 44 meV apart. The edge is a valley away from the k-points at which time reversal makes them meet, so it has no linear coefficient. Of such points the band comes nearest to the edge at the zone-boundary point k = (0.5, 0.5, 0), 42 meV lower, near which its branches part by 2αk, with α of 0.21 eV Å roughly along [1 −3 1] and 0.10 across it.", "Spins at the conduction edge: the band's two branches lie 2.4 meV apart. The edge lies 0.019 Å⁻¹ from the zone-boundary point k = (1, 0, 0), where time reversal makes them meet, and under 1 meV lower than the band there. Near that point they part by 2αk, with a linear coefficient α of 0.07 eV Å along [3 0 −1] and next to nothing across it. The spins keep mostly to one axis, roughly along [1 0 −2]. Their component along it makes up 97% of their squared length, with each direction of k weighted by its splitting squared. Rashba's pattern makes up 9% of the spins' squared length, with the same weights.", "The remaining notes are on the crystal's structure and ground state.", "The crystal's strongest bonds, judged by their lengths, formed layers before its relaxation, and now form a three-dimensional network."]}, "run_times": {"this_property": ["r²SCAN single point, 2 runs (7 atoms): 10 s (48 k-points) and 21 s (200 k-points) on 4 vCPUs (Intel Xeon).", "r²SCAN single point with band energies, 2 runs (7 atoms, 48 k-points): 13 s (bands at 88 k-points) and 15 s (bands at 29 k-points) on 4 vCPUs.", "r²SCAN+SOC single point with band energies (7 atoms, 48 k-points, with a search for the band edges over many further k-points): 25 s on 16 vCPUs (Intel Xeon).", "Together these used 11 vCPU-minutes."]}}